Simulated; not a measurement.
{"series": "Crystals of M(C5Me5)2(C6H8N) (C5Me5 is Cc1c(C)c(C)[c-](C)c1C; C6H8N is Cc1ccc(C)[n-]1)", "what_changes": "the metal M, or the crystal's form", "about": "These values are gathered from the members' own records, and the series may have further members that aren't given here. A pair of members is compared in the methods that have both. The methods disagree on it if two put it in opposite orders, each by more than any stated margin, and it's otherwise too close to tell if one is within that margin. Signs are counted likewise. A percentage is null where the mean size is within the margin. Agreement between methods doesn't show that they're right.", "quantities": [{"quantity": "the static energy of sublimation, in kJ/mol", "methods_and_checks": ["Plane-wave PAW DFT in VASP 6.6.1, at 520 eV, without spin–orbit coupling. rev-vdW-DF2 relaxed the crystal, with its cell and in its starting symmetry unless a mode at Γ proved clearly unstable, and the free molecule. r²SCAN-D4, r²SCAN+rVV10 and, in all but the dearest crystals, PBE0-D4 are single points on those structures. The compound is taken to stay this crystal and to evaporate whole: melting, other crystal forms, the loss of a ligand and decomposition weren't calculated, so a value doesn't show that it can be sublimed. In a check against measurements, rev-vdW-DF2 met our marks for enthalpies and temperatures, but missed our mark for changes between like compounds. They're mostly halides, carbonyls, cyclopentadienyls and β-diketonates, with no amide or alkoxide. Some vibrations, single points and gases' shapes were redone after its first scores. On 69 measured crystals the enthalpy's mean error was 13% in rev-vdW-DF2, 13% in r²SCAN-D4, 19% in r²SCAN+rVV10 and 11% in PBE0-D4, with biases of +8%, +3%, +17% and +3%. Part of that is the measurements', as two of one compound differ by 13% on average, in the 39 that have several. In rev-vdW-DF2 the change between 92 like pairs was off by 14 kJ/mol (81% of its mean size), with the right sign in 40 of the 53 changes of 10 kJ/mol or more. On 29, the kelvins at which a measured pressure is reached were off by 8%, 12%, 8% and 12%, in that order of methods, and the pressures by a mean 1.0, 1.6, 1.0 and 1.7 powers of ten. For the 16 metal-organics, hypothetical packings included, log10 of the calculated pressure over the measured one averaged +1.2, +1.9, +0.1 and +2.4, and 9 M(acac)3's entropies of sublimation were 12 to 20% too high, which r²SCAN+rVV10's high enthalpies offset. Hypothetical packings were off by 24% in 25 enthalpies and 15% in 6 temperatures, in rev-vdW-DF2. The worst temperature, ZrBr4's, was off by -44%."], "members": [{"member": "Y(C5Me5)2(C6H8N) in P2_1/c, COD 1572199", "rev-vdW-DF2": 151.6, "r²SCAN-D4": 132.7, "r²SCAN+rVV10": 157.3, "PBE0-D4": 124.4}, {"member": "Gd(C5Me5)2(C6H8N) in P2_1/c, hypothetical, packed as its analogue in COD 1572199", "rev-vdW-DF2": 151.4, "r²SCAN-D4": 133.2, "r²SCAN+rVV10": 157.5, "PBE0-D4": 125.0}], "agreement": {"margin": 2.0, "all methods": {"on_each_member's_sign": {"agree": 2, "disagree": 0}, "on_each_pair's_order": {"agree": 0, "disagree": 0, "too_close_to_tell": 1}}, "r²SCAN-D4 against rev-vdW-DF2": {"on_each_member's_sign": {"agree": 2, "disagree": 0}, "on_each_pair's_order": {"agree": 0, "disagree": 0, "too_close_to_tell": 1}, "mean_difference": -18.6, "mean_absolute_difference_as_percent_of_the_mean_size": 12.2, "mean_absolute_difference_in_changes_between_members_as_percent_of_their_mean_size": null}, "r²SCAN+rVV10 against rev-vdW-DF2": {"on_each_member's_sign": {"agree": 2, "disagree": 0}, "on_each_pair's_order": {"agree": 0, "disagree": 0, "too_close_to_tell": 1}, "mean_difference": 5.9, "mean_absolute_difference_as_percent_of_the_mean_size": 3.9, "mean_absolute_difference_in_changes_between_members_as_percent_of_their_mean_size": null}, "PBE0-D4 against rev-vdW-DF2": {"on_each_member's_sign": {"agree": 2, "disagree": 0}, "on_each_pair's_order": {"agree": 0, "disagree": 0, "too_close_to_tell": 1}, "mean_difference": -26.8, "mean_absolute_difference_as_percent_of_the_mean_size": 17.7, "mean_absolute_difference_in_changes_between_members_as_percent_of_their_mean_size": null}}}]}